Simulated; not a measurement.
{"formula": "Zr4IrAu", "space_group": "F-43m", "property": "electric field gradients and quadrupole couplings", "method": {"name": "r²SCAN", "program": "dft", "known_error": "These runs use the DFT code's usual PAW data, as the ground state did."}, "notes": ["The gradients are for atoms at rest. Vzz is the tensor's principal value of largest size. A coupling is the size of eQVzz/h, for the isotope's tabulated quadrupole moment Q (Stone, IAEA, INDC(NDS)-0833, 2021). A site's number counts its element's sites in the structure's order.", "Spin–orbit coupling is left out, which can move the gradients at and beside Ir and Au. In our tests it moved some heavy elements' by next to nothing, and Bi's in Bi₂Se₃ by over half.", "The gradients are those of the magnetic state, whose order, uneven filling of the orbitals or slight distortion can give a site a gradient or an asymmetry that the structure's symmetry forbids. Where it makes a site's atoms differ, the largest is given. An NQR line leaves out the hyperfine field of that order, which would split it."], "caution": "Some of these results are doubtful; see the notes after them.", "values": {"sites": {"Zr1": {"Vzz_1e21_V_per_m2": 0.92, "asymmetry": 0.0, "isotope": "91Zr", "quadrupole_coupling_size_MHz": 3.9, "highest_NQR_line_MHz": 1.17}, "Zr2": {"Vzz_1e21_V_per_m2": -4.69, "asymmetry": 0.79, "isotope": "91Zr", "quadrupole_coupling_size_MHz": 19.9, "highest_NQR_line_MHz": 5.46}, "Zr3": {"Vzz_1e21_V_per_m2": -12.9, "asymmetry": 0.12, "isotope": "91Zr", "quadrupole_coupling_size_MHz": 54.9, "highest_NQR_line_MHz": 16.4}, "Ir": {"Vzz_1e21_V_per_m2": 39.2, "asymmetry": 0.0, "isotope": "191Ir", "quadrupole_coupling_size_MHz": 773, "highest_NQR_line_MHz": 387}, "Au": {"Vzz_1e21_V_per_m2": 14.2, "asymmetry": 0.0, "Vzz_axis": "along ⟨111⟩", "isotope": "197Au", "quadrupole_coupling_size_MHz": 188, "highest_NQR_line_MHz": 94.2}}}, "structure": {"cell": {"a": 12.619}, "sites": [["Zr", "16e", 0.1139, 0.1139, 0.1139], ["Zr", "24f", 0.3119, 0, 0], ["Zr", "24g", 0.5649, 0.25, 0.25], ["Ir", "16e", 0.8973, 0.8973, 0.8973], ["Au", "16e", 0.3396, 0.3396, 0.3396]], "relaxed_in": "r²SCAN", "starting_structure": "a calculated one from the Alexandria database"}, "ground_state": {"method": "r²SCAN", "program": "dft", "energy_above_hull_meV_per_atom": 31, "magnetic_order": "ferromagnetic"}, "notes_on_the_results": {"notes": ["Among the atoms of Au, Vzz lies along 4 different directions.", "By Löwdin's projections in the DFT code, Au's d orbitals hold 9.49 electrons, and dxy + dx²−y² − (dxz + dyz)/2 − dz² is −0.03, with z along the axis of Vzz. These counts move charge from anions to cations, so they compare only between sites with like neighbours, and to about 0.03 electron. A positive imbalance makes Vzz more positive, but uneven p orbitals, which aren't counted, often outweigh it.", "The gradient at Au is less sure than the known error says. Those of linear gold(I) were 11 to 38% too small, and those of square-planar gold(III) up to 1.9 mm/s off, most of all where the measured one is near zero.", "The gradient at Ir is less sure than the known error says.", "At Zr1, Zr2, Zr3 and Ir, a coarser mesh of k-points may change the gradient by up to a quarter, or by 0.04 × 10²¹ V/m² where it is small.", "The remaining notes are on the crystal's structure and ground state.", "DFT often gives a metal weak moments that the real one lacks, so this one's may not be real."]}, "run_times": {"this_property": ["r²SCAN single point with electric field gradients (24 atoms, 7×7×7 k-mesh, spin-polarised): 17 min on 4 vCPUs (Intel Xeon).", "r²SCAN single point with electric field gradients on a coarser k-mesh as a check (24 atoms, 6×6×6 k-mesh, spin-polarised): 5.0 min on 4 vCPUs (Intel Xeon).", "r²SCAN single point (24 atoms, 6×6×6 k-mesh, spin-polarised): 52 s on 16 vCPUs (AMD EPYC).", "Together these used 1.7 vCPU-hours."]}}